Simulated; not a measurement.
{"formula": "MgHg3Te4", "space_group": "P-43m", "property": "core-level shift in X-ray photoemission", "of": {"line": "Mg 2p", "reference": "magnesium, in space group 194"}, "method": {"name": "r²SCAN without spin–orbit coupling, with a core electron taken out of one atom in a supercell of 32 atoms, and the valence electrons relaxed (ΔSCF). Our own script subtracts the reference crystal's result", "program": "VASP 6.6.1, with our DFT code and pydefect 0.10.1 for a charged supercell's images", "known_error": "In our tests on 31 lines of mostly covalent crystals with a gap and no oxygen or halogen, it missed the measured shifts by 0.3 eV on average, usually too high, and by about 0.9 in diamond, AlN and ZnS, while in ionic oxides most shifts were about 1 eV too high."}, "notes": ["The hole leaves the supercell charged. The screening part includes a correction of +0.19 eV for its periodic images, with the electrons' permittivity of 10.7 that our DFT code gives in r²SCAN.", "Counted from the valence band's top, as the known error's measurements of such crystals are too, a shift tells as much of that top as of the atom's charge. Counted from the Fermi level, as most spectra are, the line would lie higher by up to that top's real distance from the conduction band. The top is r²SCAN's, whose error differs between kinds of state, so a small shift between two crystals with unlike tops may be the functional's.", "If the valence band's top is mainly of the p states of Te, spin–orbit coupling would raise it, and the shift with it, by tenths of an eV.", "A positive shift is a higher binding energy than the reference's. The initial-state part is from the level's depth in the ground state, and the screening part is positive where the hole is screened less well than in the reference. Satellites, vibrations and surfaces are left out.", "The level's depth is from the crystal's own cell, and the screening part from two runs of the supercell with the same settings, with the hole and without. There the hole's atom is a species of its own, and the others may have softer PAW files.", "The reference was calculated at its measured structure.", "The remaining notes are on the crystal's structure and ground state.", "The ground state's two gaps alone don't show whether spin–orbit coupling has inverted the bands.", "With spin–orbit coupling a gap in r²SCAN+rVV10 is usually too narrow, unless the bands are inverted, so it needn't be nearer the real one than the gap without."], "caution": "The crystal's structure or ground state is in some doubt; see the notes after the results.", "values": {"binding_energy_from_the_valence_band_top_eV": 49.91, "binding_energy_shift_eV": 0.41, "initial_state_part_eV": -0.34, "screening_part_eV": 0.75, "counted_from": "the valence band's top", "reference_counted_from": "the Fermi level"}, "structure": {"cell": {"a": 6.504}, "sites": [["Mg", "1a", 0, 0, 0], ["Hg", "3c", 0, 0.5, 0.5], ["Te", "4e", 0.2473, 0.2473, 0.2473]], "relaxed_in": "r²SCAN+rVV10", "starting_structure": "a calculated one, made by putting other elements into a structure from the Materials Project or the Crystallography Open Database and relaxing it with the learned potential PET-OMat"}, "ground_state": {"method": "r²SCAN+rVV10", "program": "our DFT code", "energy_above_hull_meV_per_atom": 13, "magnetic_order": "none"}, "notes_on_the_results": {"notes": ["The remaining notes are on the crystal's structure and ground state.", "In r²SCAN+rVV10, a gap as narrow as this crystal's is often half the real one, or less."]}, "run_times": {"this_property": ["Our DFT code, r²SCAN DFPT permittivity and Born charges with their ground state (8 atoms, 128 k-points, further k-points of its own for the field's response): 3.0 min on 4 vCPUs (Intel Xeon Platinum 8488C).", "pydefect, image-charge correction: 2 s on 4 vCPUs (AMD EPYC).", "Its runs, timed or not, include those on its reference."]}}